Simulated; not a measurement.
{"formula": "Ba2ScSbO6", "space_group": "Fm-3m", "property": "point defect", "of": {"defect": "Zr on Sc's site"}, "method": {"name": "r²SCAN supercell at one k-point, searched from several starting structures in PBEsol, corrected for its size, and set against HSE06's band edges", "program": "VASP 6.6.1, with our DFT code for the band edges and the permittivity, and pydefect 0.10.1 for the correction"}, "notes": ["Charges from +1 to −1 were calculated, in a supercell of 60 atoms whose images lie 10.1 Å apart. There, at one mean-value k-point, away from Γ, VASP relaxed ten defect structures with PBEsol, and then, with r²SCAN, the best at each charge that the defect held. A relaxation stops, often at its first step in the second functional, once it is predicted to gain under 4 meV more in the first or 8 meV in the second, and that gain is counted. One that runs out of steps may have up to 50 meV left. The size correction (after Kumagai and Oba) uses a static permittivity of 20.", "Where Zr has a partly filled d or f shell, its levels are less sure, since r²SCAN misplaces such a shell.", "The remaining notes are on the crystal's structure and ground state.", "The gap in r²SCAN is typically 20 to 30% too narrow, by our tests."], "caution": "Some of these results are doubtful; see the notes after them.", "values": {"host_band_gap_eV": 5.34, "stable_charges": null, "transition_levels": [{"charges": "+1/0", "above_valence_band_eV": null, "below_conduction_band_eV": null}], "formation_energy_with_fermi_level_at_valence_band_top_eV": {"+1": -3.1, "0": null}, "formation_energy_with_fermi_level_in_mid_gap_eV": -0.43, "growth_for_these_energies": {"favours_the_defect": "most", "chemical_potentials_from_elements_at_0_K_eV": {"Zr": -6.48, "Sc": -6.55}, "in_equilibrium_with": ["elemental Sb", "solid BaZrO₃ from the Materials Project", "solid Ba₈Zr₃Sb₄O₂₄ from the Materials Project"]}, "unpaired_electrons": {"+1": 0, "0": 1}}, "structure": {"cell": {"a": 8.221}, "sites": [["Ba", "8c", 0.25, 0.25, 0.25], ["Sc", "4a", 0, 0, 0], ["Sb", "4b", 0.5, 0.5, 0.5], ["O", "24e", 0.257, 0, 0]], "relaxed_in": "r²SCAN", "starting_structure": "a calculated one from the Materials Cloud three-dimensional crystals database, as copied in the data set Massive Atomic Diversity"}, "ground_state": {"method": "r²SCAN", "program": "our DFT code", "energy_above_hull_meV_per_atom": 0, "magnetic_order": "none"}, "notes_on_the_results": {"notes": ["Aligned by the mean electrostatic potential, HSE06's valence-band top lies 0.79 eV below r²SCAN's, and its conduction-band bottom 0.46 eV above r²SCAN's, whose gap is 4.09 eV with the supercell's settings. These values leave out spin–orbit coupling, which hardly changes the ground state's gap. Unless it is said below, a deep level stays put while those edges move, so its depth changes by that edge's shift.", "At a charge of +1, it has 6 O at 2.10 Å, where Sc had 6 O at 2.11 Å. At a charge of −1, it has 6 O at 1.93 to 2.10 Å, where Sc had 6 O at 2.11 Å.", "The following capture's numbers are only for information, and aren't settled, since the energy of one of its two charges isn't. At a charge of 0 the defect can capture a hole from the valence-band top, which frees 4.54 eV. The atoms then move, by 1.4 amu^½ Å in mass-weighted distance, and give 1.38 eV to phonons, so the emission peaks at 3.16 eV. Of that relaxation, 0.37 eV is the correction for the cell's size, mostly for the ions' polarisation beyond it. The motion and its forces are only those within the cell. By the forces that set off that motion, the phonons' mean energy is 82 meV, and so the Huang–Rhys factor is 17. That makes the band 0.79 eV wide at half its height in the cold, and 0.82 eV at 300 K. The two states' parabolas cross 1.8 eV up, which is the classical barrier to capture without light. Any error in HSE06's gap passes into these energies. This capture is at the level (+1/0), 4.54 eV above the valence-band top and 0.81 eV below the conduction-band bottom. That isn't among the levels above, since the state at a charge of 0 misses being stable by 0.12 eV where it comes nearest. In that state the electron traps itself. 30% of its orbital is on one Sb, with 50% in all on six O nearby. The Sb's 6 bonds to O, of 1.99 to 2.02 Å, lengthen by between 0.08 and 0.14 Å.", "At a charge of −1, but for the move of the conduction-band bottom to HSE06's, electrons are bound hardly more deeply than in the perfect crystal, if at all, and may lie on the host. So that charge isn't counted. The charge 0 misses being stable by 0.12 eV. But its electron is taken to move with the conduction-band bottom from r²SCAN to HSE06, which adds 0.46 eV, while those at −1 aren't, in much the same structure. So it may be stable, and its energy and levels aren't settled. Whether a charge more negative than 0 is stable isn't known, since that turns on an energy that this method can't give.", "These numbers aren't settled, and are only for information. The charges that came out stable are +1 and −1. With the Fermi level at the valence-band top, the formation energy came out at 1.43 eV at a charge of 0 and 5.73 eV at −1. A localised carrier's energy is from an orbital of the distorted cell without it, and moves with its band edge from r²SCAN to HSE06. Counted from the valence-band top, the runs put the level (+1/−1) at 4.42 eV.", "O₂ is taken as no richer than at 1000 K and 1 bar, and all else is at 0 K. With the Fermi level less than 3.10 eV above the valence-band top its energy is below zero, so it would form until it had pushed the Fermi level back.", "Only the nearest neighbours are listed, so longer bonds may be left out. HSE06 often makes so wide a gap too narrow, by a few tenths of an eV or, in the widest, by over 2 eV, so levels may lie further from one edge or both than is given, and one just inside the true gap may be missed. The edges' error also passes into the formation energies of charged states, and of those with a shallow or localised carrier."], "on_the_method": {"known_error": "Twenty donors' levels were 0.15 eV from measured ones on average, but the seven deeper than 0.1 eV were 0.4 off and the worst 1.4; formation energies were 0.5 eV off for Schottky and Frenkel pairs, nearly all in halides, and a like calculation of neutral oxygen vacancies was 0.8 eV off."}}, "run_times": {"this_property": ["Our DFT code, HSE06 single point (10 atoms, 4×4×4 k-mesh): 12 s on 16 vCPUs (Intel Xeon).", "Our DFT code, r²SCAN single point with band energies (10 atoms, 5×5×5 k-mesh, bands at 4 k-points): 8 s on 4 vCPUs (Intel Xeon).", "Our DFT code, r²SCAN DFPT Γ-point phonons, permittivity and Born charges with their ground state (10 atoms, 4×4×4 k-mesh, further k-points of its own for the field's response): 37 s on 4 vCPUs (AMD EPYC).", "pydefect, finite-size charge corrections, 13 runs: 2 to 3 s each on 4 vCPUs, summing to 30 s.", "Its runs, timed or not, include those on the perfect crystal, and any on an element, but not those behind its hull of competing phases."]}}